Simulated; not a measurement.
{"film": "amorphous In–Zn oxide (In:Zn = 2:1)", "defect": "one H in an oxygen vacancy", "series": "Single H atoms in oxygen vacancies in amorphous In–Zn oxide (In:Zn = 2:1), from site to site", "method": "Plane-wave PAW DFT in our DFT code, at the one k-point (¼, ¼, ¼) and at the film's own fixed lattice. r²SCAN found the structures, with the middle of a smooth cutoff at 330 eV in the searches and then at 540 eV. HSE06, DD-PBE0 and HISS are single points at those structures, at 510 eV. DD-PBE0 has 1/ε∞ = 0.246 of exact exchange, by the film's calculated ε∞, and HISS is a double range-separated hybrid. An even number of electrons was relaxed without spin, and then tested for a lower magnetic state in r²SCAN, but in the hybrids only at saddles with a narrow gap. \"HSE06, relaxed\" is no single point, but has each structure converged again in HSE06. At each charge DFT relaxed starting structures about the site, and for a full shell that stayed there a learned potential proposed more. The lowest form at the site was taken, which needn't be the lowest in the cell. Where hops were searched, it then settled, step by step, into any lower minimum that it reaches with its electrons kept, either over less than 0.2 eV or, if that minimum is no hop away, by a way no higher than its lowest hop. Values are for the settled form unless they say otherwise. Only forms with the H on metal were searched, and a hydroxyl beside trapped electrons may lie lower. Further electrons count as the defect's if a metal within 4.2 Å of the H has a good share of them, so their trap may be a new bond beside it. Some starts at −1 moved metals or an O by 1 to 3 Å to make room for one, and how fast such a form arises is unknown. The learned potential followed up only the first round of those starts, and only where that gave a new or lower form. A formation energy has the Fermi level at the conduction edge, counts O from ½O₂ and H from ½H₂ at rest, and has Kumagai and Oba's correction for a charge's images. A level (q/q′) is the Fermi level at which those charges tie. Levels are counted from the same method's conduction edge in the perfect cell, with its atoms at rest, so a negative one is in the gap and a positive one in the band. That edge is at Γ, from a 2×2×2 mesh. Electrons that spread over more than a quarter of the atoms are the band's, and give no value. Atoms' shares and charges, lengths and harmonic wavenumbers are r²SCAN's. A free energy adds the ideal gas and three modes for each atom that comes or goes, and no other change in the film's vibrations or edges. To see whether the glass itself had relaxed, each full shell's form was undone, with any missing O put back in the best of up to 25 holes. A form one hop away wasn't, and may include such a gain. It's the end of one of the lowest few hops, and others may end lower. In, Ga and Zn count as bonded to O within 2.65, 2.35 and 2.5 Å, and to H within 2.45, 2.2 and 2.25. A bond to O is broken or made if it passes that by 0.15 Å on both sides. Coordinates are in Å from the O, the vacant site, the H or the middle of two H.", "film's_making": "The film is modelled by 8 cubic, periodic and stoichiometric cells of 168 atoms, with no surface and no hydrogen of their own. A learned potential cooled each from a melt, at 30 K/ps from 1,900 to 700 K, at no pressure. Most compositions were cooled more slowly, but those like this one then tend to crystallise. r²SCAN relaxed the cells to zero pressure, though a cube keeps a shear stress of about 1 GPa, and aged them: it put a vacancy (neutral, and +2) or a proton at each O, or a hydride beside each metal atom, relaxed, undid that and relaxed again, and kept any form that was over 0.04 eV lower with no O–O or metal–metal bond. A wider search can still find lower ones. A sputtered or ALD film isn't made so, and its structure may differ.", "known_errors": "At 34 sites r²SCAN's search was repeated with twice the effort and another seed. Of their 60 forms, 49 kept their energy within 0.05 eV. Seven came out lower, by up to 0.4 eV (about 30% of r²SCAN's gap), and four higher, by up to 0.75. Forms in five compositions were relaxed again in cells eight times as large, in r²SCAN at the lower cutoff and with no new search. Some bare vacancies then gave their electrons to the band, and fell by 0.4 to 1.5 eV (30% of r²SCAN's gap or more), so the small cell can hold forms that a film wouldn't. They were all three neutral ones whose filled level lay within 0.3 eV of the conduction edge, three of 13 from there to 0.7, and seven of nine at +1 within 0.6, but none of 13 deeper forms. With electrons kept at the defect, 39 levels moved by 0.05 eV (root mean square; 4% of that gap), and 81 formation energies by 0.06, but 20 others, in which more than five atoms move over 0.5 Å, by 0.18 (15%). At the same structures, 16 r²SCAN levels differed in VASP by 0.04 eV, and 40 formation energies by 0.07 (root mean squares; 3 and 5% of the gap). From each method's conduction edge, 29 levels lay on average 0.57 eV higher in r²SCAN than in the RPA with G₀W₀'s edge, and 0.40 higher in HSE06 (19 and 14% of G₀W₀'s gap). DD-PBE0's and HISS's differed from the RPA's by 2 and 5% of it (root mean squares), though their gaps are 17% wider. Those tests were made before starts that rearrange the film were added at −1. With about twice the starts, that form's energy then stayed within 0.05 eV at 11 of 16 sites, fell at two, by up to 0.7 eV (about half of r²SCAN's gap), and rose at three, by up to 0.5. In cells eight times as large, 20 forms with two electrons trapped beside one H were relaxed again too. Five of the nine whose filled level lay over r²SCAN's conduction edge or within 0.3 eV of it gave them to the band, but none of 11 deeper ones. With their electrons kept, their levels moved by 0.05 eV (root mean square; 3% of r²SCAN's gap). ", "lab_check": "We found no measured thermodynamic level or formation energy of this defect in an amorphous film, so those and their trends with composition are unchecked. In crystalline ZnO, r²SCAN makes H on an O site a shallow donor, as is observed. Five of hydrogen's harmonic wavenumbers in crystalline ZnO and In₂O₃ were 5.3% from measured ones in r²SCAN (root mean square, with the stretches' anharmonicity taken out), which just misses our bar of 5%. This defect's two were 8% low and 5% high. HSE06's gap of amorphous InGaZnO₄ is 21% under measured ones, and DD-PBE0's and HISS's are 8 to 9% over.", "cell": {"atoms": "In48 Zn24 O96", "side_Å": 13.03, "film's_density_g/cm³": 6.48}, "site": "cell 3, site 147 (In3Zn), an O that was chosen at random, apart from its cell's others", "that_O_in_the_perfect_film": {"its_metals_(and_how_many_O_each_has)": "In at 2.09 Å (5 O), In at 2.22 Å (6 O), In at 2.25 Å (6 O), Zn at 2.47 Å (4 O)", "Bader_charge_e": -1.28, "electron's_potential_energy_over_the_mean_at_O_eV": -0.12, "atoms_within_3.5_Å_xyz": "O 0.00 0.00 0.00; In 0.14 -1.75 1.14; In 2.19 0.06 -0.35; In -0.32 2.10 0.74; Zn -2.28 0.18 -0.93; O -1.56 1.92 -1.04; O 1.41 1.60 -1.79; In -0.13 -1.38 -2.49; O 2.11 -1.16 1.64; O -0.19 -2.86 -0.69; O 1.00 1.55 2.45; O 1.93 -1.11 -2.15; O -1.49 -1.47 2.41; O -2.31 -1.40 -1.96"}, "cell's_gap_eV": {"r²SCAN": 0.89, "HSE06": 1.87, "DD-PBE0": 2.52, "HISS": 2.75, "HSE06, relaxed": 1.94}, "calculated_static_permittivity_in_the_correction": 14.2, "charges": [{"charge": "+1", "starting_structures": "28", "hydrogen_is": "H on metal", "hydrogen": [{"nearest_O_Å": 2.484, "its_metals": "In at 1.80 Å (4 O), In at 2.12 Å (5 O)", "Bader_charge_e": -0.41}], "from_the_chosen_site_Å": 0.7, "film's_change": {"furthest_move": "Zn by 0.96 Å", "move_over_0.5_Å": "1 Zn, 5 O and 1 In", "bonds_broken": "3 In–O and 1 Zn–O", "bonds_made": "3 In–O and 2 Zn–O"}, "atoms_within_3.5_Å_xyz": "H 0.00 0.00 0.00; In 1.64 0.18 -0.72; In -0.14 -1.94 0.85; O -1.71 1.42 -1.11; O 1.58 -1.08 1.70; In -1.03 2.27 0.70; O -1.12 -2.13 -0.98; O 0.87 1.79 -2.06; O 0.27 1.67 2.31; O 1.28 -0.90 -2.60; O -1.92 -1.34 2.09; In -0.84 -1.17 -2.86; O 2.64 1.94 0.13; Zn -3.15 0.23 -1.34", "H's_wavenumbers_cm⁻¹": [1468, 905, 628], "formation_energy_eV": {"r²SCAN": 2.24, "HSE06": 2.03, "DD-PBE0": 2.33, "HISS": 2.45}, "of_which_the_images'_correction_in_r²SCAN_eV": 0.02, "to_add_for_a_free_energy_eV": {"note": "Those two gases can't be in equilibrium together. In H₂, water sets a far lower potential for O, which wasn't calculated."}}, {"charge": "0", "starting_structures": "4, of which 4 gave electrons to the conduction band", "no_form": "r²SCAN found none here, and the hybrids weren't tried."}, {"charge": "−1", "starting_structures": "67, of which 57 gave electrons to the conduction band, 3 went to another place or bonding and 3 trapped their charge elsewhere in the film", "hydrogen_is": "H on metal", "hydrogen": [{"nearest_O_Å": 2.266, "its_metals": "In at 1.76 Å (5 O), Zn at 1.84 Å (4 O)", "Bader_charge_e": -0.45}], "trapped_electrons": {"of_the_highest_filled_level": "In with 4 O has 16% (and gains 0.54 e), In with 4 O has 14% (and gains 0.49 e)", "closest_of_those_metals": "In–In at 2.81 Å, against 3.11 in the perfect film"}, "from_the_chosen_site_Å": 1.59, "film's_change": {"furthest_move": "O by 0.71 Å", "move_over_0.5_Å": "1 O", "bonds_broken": "1 In–O", "bonds_made": "1 In–O and 1 Zn–O"}, "atoms_within_3.5_Å_xyz": "H 0.00 0.00 0.00; In 0.45 -1.30 -1.10; Zn -1.80 0.31 0.22; O -0.84 2.01 0.61; In 0.14 2.12 -1.30; O -1.98 -1.46 -0.55; O 2.03 1.70 -0.30; O 0.77 0.47 -2.62; O 2.56 -1.00 -0.81; O 0.37 -2.78 0.72; In 2.71 0.14 1.11; O -2.04 1.39 -1.79; In 0.93 -1.53 2.51; In 0.23 2.45 2.35", "H's_wavenumbers_cm⁻¹": [1717, 983, 566], "trapped_electrons'_Kohn–Sham_level_eV": {"r²SCAN": 0.22, "HSE06": -0.25, "DD-PBE0": -0.87, "HISS": -0.71, "HSE06, relaxed": -0.49}, "formation_energy_eV": {"r²SCAN": 4.86, "HSE06": 4.34, "DD-PBE0": 4.07, "HISS": 4.27, "HSE06, relaxed": 4.27}, "of_which_the_images'_correction_in_r²SCAN_eV": 0.08, "to_add_for_a_free_energy_eV": {"for its H, against 0.05 bar of H₂": {"100 °C": 0.32}, "note": "Those two gases can't be in equilibrium together. In H₂, water sets a far lower potential for O, which wasn't calculated."}}], "level_(+1/−1)_from_the_conduction_edge_eV": {"r²SCAN": 1.31, "HSE06": 1.15, "DD-PBE0": 0.87, "HISS": 0.91}, "stable_charge_at_the_conduction_edge,_before_any_hop": {"r²SCAN": "+1", "HSE06": "+1", "DD-PBE0": "+1", "HISS": "+1"}, "those_methods_agree_on_it": true, "formation_energy_of_this_site's_vacancy_with_no_H,_before_any_settling_elsewhere,_by_charge_eV": {"+2": {"r²SCAN": 1.24, "HSE06": 1.18, "DD-PBE0": 1.78, "HISS": 2.02, "HSE06, relaxed": 1.24}, "0": {"r²SCAN": 3.07, "HSE06": 2.69, "DD-PBE0": 2.72, "HISS": 3.02, "HSE06, relaxed": 2.63}}, "energy_of_filling_it_from_H₂,_for_each_H,_with_electrons_at_the_conduction_edge_eV": {"from charge 0 to +1": {"r²SCAN": -0.83, "HSE06": -0.66, "DD-PBE0": -0.39, "HISS": -0.57}, "from charge +2 to +1": {"r²SCAN": 1.0, "HSE06": 0.85, "DD-PBE0": 0.55, "HISS": 0.43}}, "notes": ["At charge +1, relaxing in HSE06 led to another structure, with a move of 0.7 Å, so that has no value.", "At charge +1, the film doesn't go back once the defect is undone, but in r²SCAN stays 0.18 eV over where it began.", "At charge −1, in r²SCAN and HSE06, the highest filled level lies over the conduction edge or within 0.3 eV of it, so in a larger cell the band may take its electrons.", "At charge −1, a start in which the vacancy or its H went to another place or bonding lay 0.1 eV lower in the search."], "note_on_the_runs": "A run of rough relaxations has up to four, with the time of all and the steps of the longest.", "run_times": ["rough r²SCAN relaxations of a search, in our DFT code, 32 runs (168 atoms): 55 to 2,582 s each on 4 vCPUs (AMD EPYC, Intel Xeon).", "relaxations with a learned potential, and not DFT (168 atoms): 8 s on one shared H100.", "rough r²SCAN relaxations of a search, in our DFT code, 14 runs (168 atoms): 71 to 615 s each on 8 vCPUs (AMD EPYC).", "r²SCAN relaxation and single point, in our DFT code, 5 runs (168 atoms): 169 to 243 s each on 8 vCPUs (AMD EPYC).", "single points in HSE06, DD-PBE0, HISS, with the search for lower states, in our DFT code, 2 runs (168 atoms): 38 to 50 s each on one H200.", "HSE06 relaxation and single point, in our DFT code, 2 runs (168 atoms): 24 to 32 s each on one H200.", "r²SCAN force constants by finite differences, in our DFT code, 3 runs (168 atoms): 161 to 275 s each on 8 vCPUs (AMD EPYC).", "single points in HSE06, DD-PBE0, HISS, with the search for lower states, in our DFT code (168 atoms): 43 s on one H100.", "HSE06 relaxation and single point, in our DFT code (168 atoms): 32 s on one H100.", "the molecule O₂ in each method, in our DFT code (2 atoms): 246 s on 8 vCPUs (AMD EPYC).", "the molecule H₂ in each method, in our DFT code (2 atoms): 141 s on 8 vCPUs (AMD EPYC).", "single points in r²SCAN, HSE06, DD-PBE0, HISS, with the search for lower states, in our DFT code (168 atoms): 136 s on one H200.", "single points in HSE06, with the search for lower states, in our DFT code (168 atoms): 44 s on one H200."]}